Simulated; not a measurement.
{"material": "Ru(0001) on TiC(001) (rock salt structure)", "family": "metal films on conducting carbides and nitrides", "design": {"metal": "Ru(0001)", "substrate": "TiC(001)"}, "interface": "Ru(0001) on TiC(001) (rock salt structure)", "metal_structure": "hcp", "model": "A clean film on a clean face, at 0 K. It is strained to a common cell with at least six of its atoms to a layer, and never to a smaller one or a multiple of that, even where the two lattices match, so it usually meets the face at many different sites. The work of adhesion is the work to part them, or twice the metal's surface energy if that is less. The contact angle follows from it by the Young–Dupré equation.", "method": "r²SCAN+rVV10 with PAW at 450 eV, in the DFT code. The learned potential PET-MAD searched for the face's reconstruction and the film's placing, and DFT relaxed the lowest that it found, with the ceramic's lower half held and the film's outer layers rigid. There is no dipole correction. Each material's crystal and surface energy, and an insulator's band edges, were calculated once beforehand, and aren't among this design's timed runs.", "check_against_measurements": {"summary": "The work of adhesion was compared with published wetting, mostly read at second hand (Samsonov 1980, Xiao 1996, Nicholas 1998, Frage 2002, and others). Nearly all is of liquid drops, whose works were divided by 0.78, the median ratio of the liquids' measured tensions to the calculated surface energies. Only six pairs on these crystals were scored, too few for a verdict. Changes between Ag, Cu, Co and Ni on TiN were 0.89 J/m² off, against 1.68 for predicting none. The one change of substrate was 2.7 J/m² off, against a single doubtful angle for Co on ZrN, so the least change is supported only for a change of metal. On TiN and TiC, Ag, Cu, Co and Sn came out 0.5 to 1.2 J/m² too high. Pairs that reacted in the laboratory or were disputed were left out, though some are allowed here, such as Co on TiC. The angle was not scored, and the height is unchecked. Those six are all on the rock salt structure. Two that were found later, Cu on Mo₂C and Ag on Ti₂SnC, were missed by 0.1 and 0.2 J/m². The second was calculated to wet fully, so its value is just twice silver's surface energy. The other structures are unchecked, as are films of Sb, Bi and compounds.", "properties": {"work of adhesion": {"bar": "missed, with an error in a change of 1.30 J/m² where at most 0.45 was allowed, on 4 independent changes where 8 were needed", "least_change_taken_as_resolved": "1.5 J/m²"}}}, "work_of_adhesion_J_per_m2": 3.82, "work_to_part_J_per_m2": 3.82, "work_to_part_before_sides_relax_J_per_m2": 4.8, "work_to_part_by_PET_MAD_J_per_m2": 3.12, "given_back_as_sides_relax_J_per_m2": {"film": 0.27, "ceramic": 0.71}, "contact_angle_degrees": 80, "metal_surface_energy_J_per_m2": 3.24, "ceramic_surface_energy_mean_of_both_faces_J_per_m2": 2.1, "first_layer_above_highest_ceramic_atom_angstrom": 1.53, "first_layer_to_nearest_ceramic_atom": {"Ru–C": {"least_angstrom": 2.07, "mean_angstrom": 2.22, "film_atoms": 15, "film_atoms_near_the_least": 15, "near_means_within_angstrom": 0.35}, "Ru–Ti": {"least_angstrom": 2.45, "mean_angstrom": 2.61, "film_atoms": 15, "film_atoms_near_the_least": 13, "near_means_within_angstrom": 0.35}}, "in_the_top_angstrom_of_a_cell_of_the_bare_face": "1 C and 1 Ti", "area_angstrom2": 93.3, "film_principal_strains": [0.0138, -0.0245], "angle_as_laid_between_film_shortest_in_plane_bond_and_face_shortest_repeat_degrees": 4.4, "k_mesh": [3, 3, 1], "structure_relaxed_by_PET_MAD": {"cell_angstrom": [[3.055, 9.166, 0.0], [-9.166, 3.055, 0.0], [0.0, 0.0, 26.091]], "elements": ["C", "C", "C", "C", "C", "C", "C", "C", "C", "C", "Ti", "Ti", "Ti", "Ti", "Ti", "Ti", "Ti", "Ti", "Ti", "Ti", "C", "C", "C", "C", "C", "C", "C", "C", "C", "C", "Ti", "Ti", "Ti", "Ti", "Ti", "Ti", "Ti", "Ti", "Ti", "Ti", "C", "C", "C", "C", "C", "C", "C", "C", "C", "C", "Ti", "Ti", "Ti", "Ti", "Ti", "Ti", "Ti", "Ti", "Ti", "Ti", "C", "C", "C", "C", "C", "C", "C", "C", "C", "C", "Ti", "Ti", "Ti", "Ti", "Ti", "Ti", "Ti", "Ti", "Ti", "Ti", "Ru", "Ru", "Ru", "Ru", "Ru", "Ru", "Ru", "Ru", "Ru", "Ru", "Ru", "Ru", "Ru", "Ru", "Ru", "Ru", "Ru", "Ru", "Ru", "Ru", "Ru", "Ru", "Ru", "Ru", "Ru", "Ru", "Ru", "Ru", "Ru", "Ru", "Ru", "Ru", "Ru", "Ru", "Ru", "Ru", "Ru", "Ru", "Ru", "Ru", "Ru", "Ru", "Ru", "Ru", "Ru", "Ru", "Ru", "Ru", "Ru", "Ru", "Ru", "Ru", "Ru", "Ru", "Ru", "Ru", "Ru", "Ru", "Ru", "Ru"], "positions_angstrom": [[-4.583, 4.582, 5.5], [-4.583, 7.637, 5.5], [-4.583, 10.692, 5.5], [-1.527, 4.582, 5.5], [-1.527, 7.637, 5.5], [-1.527, 10.692, 5.5], [-7.638, 4.582, 5.5], [-7.638, 7.637, 5.5], [1.528, 7.637, 5.5], [-1.527, 1.527, 5.5], [-6.11, 3.055, 5.599], [-6.11, 6.11, 5.599], [-6.11, 9.166, 5.599], [-3.055, 3.055, 5.599], [-3.055, 6.11, 5.599], [-3.055, 9.166, 5.599], [-6.11, 12.221, 5.599], [0.0, 3.055, 5.599], [0.0, 6.11, 5.599], [0.0, 9.166, 5.599], [-6.111, 3.055, 7.687], [-6.111, 6.111, 7.687], [-6.111, 9.166, 7.687], [-3.055, 3.055, 7.687], [-3.055, 6.111, 7.687], [-3.055, 9.166, 7.687], [0.0, 0.0, 7.687], [0.0, 3.055, 7.687], [0.0, 6.111, 7.687], [0.0, 9.166, 7.687], [-4.583, 4.583, 7.687], [-4.583, 7.638, 7.687], [-4.583, 10.694, 7.687], [-1.528, 4.583, 7.687], [-1.528, 7.638, 7.687], [-4.583, 1.528, 7.687], [-7.638, 4.583, 7.687], [1.528, 4.583, 7.687], [1.528, 7.638, 7.687], [-1.528, 1.528, 7.687], [-4.56, 4.568, 9.834], [-4.586, 7.635, 9.816], [-4.601, 10.701, 9.822], [-1.528, 4.571, 9.886], [-1.508, 7.642, 9.871], [-4.555, 1.523, 9.837], [-7.656, 4.584, 9.846], [1.518, 4.586, 9.863], [1.522, 7.653, 9.885], [-1.534, 1.522, 9.89], [-6.109, 3.062, 9.813], [-6.11, 6.116, 9.83], [-6.111, 9.167, 9.836], [-3.05, 3.046, 9.766], [-3.054, 6.105, 9.849], [-3.053, 9.157, 9.817], [-0.002, 0.005, 9.795], [-0.0, 3.064, 9.844], [0.003, 6.122, 9.859], [-0.001, 9.168, 9.767], [-6.104, 3.047, 11.945], [-6.084, 6.068, 11.996], [-6.088, 9.151, 12.116], [-3.021, 2.997, 12.656], [-3.078, 6.139, 12.071], [-3.072, 9.196, 11.956], [0.003, 0.006, 12.479], [0.004, 3.06, 12.316], [0.001, 6.116, 12.27], [-0.069, 9.216, 12.712], [-4.617, 4.599, 11.905], [-4.588, 7.631, 11.883], [-4.548, 10.677, 11.872], [-1.526, 4.606, 11.955], [-1.622, 7.616, 11.963], [-1.648, 10.696, 11.887], [-7.554, 4.602, 11.908], [-7.579, 7.668, 11.948], [1.587, 7.602, 11.953], [-1.463, 1.515, 11.95], [-0.325, 15.964, 14.154], [-3.2, 9.431, 14.034], [-5.679, 8.331, 14.182], [-3.03, 12.157, 14.02], [-5.482, 10.921, 14.224], [-7.987, 9.563, 14.194], [-2.828, 14.862, 14.087], [-5.35, 13.492, 14.25], [-7.675, 12.265, 14.093], [-10.058, 11.176, 14.332], [-5.153, 16.089, 14.277], [-7.493, 15.083, 14.066], [-0.654, 10.73, 14.148], [-7.244, 17.721, 14.287], [-0.529, 13.379, 14.245], [-2.547, 8.121, 16.28], [-2.31, 10.76, 16.202], [-4.741, 9.524, 16.274], [-2.134, 13.408, 16.247], [-4.539, 12.166, 16.259], [-7.019, 10.937, 16.323], [-1.909, 16.052, 16.259], [-4.338, 14.81, 16.299], [-6.834, 13.615, 16.34], [-9.212, 12.426, 16.37], [-4.147, 17.454, 16.313], [-6.617, 16.261, 16.343], [-9.034, 15.049, 16.342], [-9.418, 9.752, 16.37], [0.326, 14.651, 16.328], [-0.355, 16.003, 18.463], [-3.207, 9.485, 18.463], [-5.651, 8.263, 18.463], [-3.003, 12.133, 18.463], [-5.447, 10.911, 18.463], [-7.892, 9.689, 18.463], [-2.8, 14.781, 18.463], [-5.244, 13.559, 18.463], [-7.688, 12.337, 18.463], [-10.132, 11.115, 18.463], [-5.04, 16.207, 18.463], [-7.484, 14.985, 18.463], [-0.763, 10.707, 18.463], [-7.281, 17.633, 18.463], [-0.559, 13.355, 18.463], [-2.528, 8.127, 20.591], [-2.324, 10.775, 20.591], [-4.768, 9.553, 20.591], [-2.121, 13.423, 20.591], [-4.565, 12.201, 20.591], [-7.009, 10.979, 20.591], [-1.917, 16.071, 20.591], [-4.361, 14.849, 20.591], [-6.805, 13.627, 20.591], [-9.25, 12.405, 20.591], [-4.158, 17.497, 20.591], [-6.602, 16.275, 20.591], [-9.046, 15.053, 20.591], [-9.453, 9.757, 20.591], [0.324, 14.645, 20.591]]}, "structure_relaxed_by_DFT": {"cell_angstrom": [[3.055, 9.166, 0.0], [-9.166, 3.055, 0.0], [0.0, 0.0, 26.091]], "elements": ["C", "C", "C", "C", "C", "C", "C", "C", "C", "C", "Ti", "Ti", "Ti", "Ti", "Ti", "Ti", "Ti", "Ti", "Ti", "Ti", "C", "C", "C", "C", "C", "C", "C", "C", "C", "C", "Ti", "Ti", "Ti", "Ti", "Ti", "Ti", "Ti", "Ti", "Ti", "Ti", "C", "C", "C", "C", "C", "C", "C", "C", "C", "C", "Ti", "Ti", "Ti", "Ti", "Ti", "Ti", "Ti", "Ti", "Ti", "Ti", "C", "C", "C", "C", "C", "C", "C", "C", "C", "C", "Ti", "Ti", "Ti", "Ti", "Ti", "Ti", "Ti", "Ti", "Ti", "Ti", "Ru", "Ru", "Ru", "Ru", "Ru", "Ru", "Ru", "Ru", "Ru", "Ru", "Ru", "Ru", "Ru", "Ru", "Ru", "Ru", "Ru", "Ru", "Ru", "Ru", "Ru", "Ru", "Ru", "Ru", "Ru", "Ru", "Ru", "Ru", "Ru", "Ru", "Ru", "Ru", "Ru", "Ru", "Ru", "Ru", "Ru", "Ru", "Ru", "Ru", "Ru", "Ru", "Ru", "Ru", "Ru", "Ru", "Ru", "Ru", "Ru", "Ru", "Ru", "Ru", "Ru", "Ru", "Ru", "Ru", "Ru", "Ru", "Ru", "Ru"], "positions_angstrom": [[-4.583, 4.582, 5.5], [-4.583, 7.637, 5.5], [-4.583, 10.692, 5.5], [-1.527, 4.582, 5.5], [-1.527, 7.637, 5.5], [-1.527, 10.692, 5.5], [-7.638, 4.582, 5.5], [-7.638, 7.637, 5.5], [1.528, 7.637, 5.5], [-1.527, 1.527, 5.5], [-6.11, 3.055, 5.599], [-6.11, 6.11, 5.599], [-6.11, 9.166, 5.599], [-3.055, 3.055, 5.599], [-3.055, 6.11, 5.599], [-3.055, 9.166, 5.599], [-6.11, 12.221, 5.599], [0.0, 3.055, 5.599], [0.0, 6.11, 5.599], [0.0, 9.166, 5.599], [-6.111, 3.055, 7.687], [-6.111, 6.111, 7.687], [-6.111, 9.166, 7.687], [-3.055, 3.055, 7.687], [-3.055, 6.111, 7.687], [-3.055, 9.166, 7.687], [0.0, 0.0, 7.687], [0.0, 3.055, 7.687], [0.0, 6.111, 7.687], [0.0, 9.166, 7.687], [-4.583, 4.583, 7.687], [-4.583, 7.638, 7.687], [-4.583, 10.694, 7.687], [-1.528, 4.583, 7.687], [-1.528, 7.638, 7.687], [-4.583, 1.528, 7.687], [-7.638, 4.583, 7.687], [1.528, 4.583, 7.687], [1.528, 7.638, 7.687], [-1.528, 1.528, 7.687], [-4.561, 4.572, 9.823], [-4.588, 7.64, 9.804], [-4.602, 10.703, 9.815], [-1.527, 4.572, 9.866], [-1.512, 7.641, 9.853], [-4.559, 1.524, 9.827], [-7.653, 4.585, 9.836], [1.519, 4.586, 9.845], [1.522, 7.653, 9.87], [-1.534, 1.523, 9.878], [-6.111, 3.062, 9.818], [-6.11, 6.12, 9.818], [-6.112, 9.172, 9.819], [-3.051, 3.045, 9.764], [-3.056, 6.096, 9.829], [-3.054, 9.156, 9.814], [-0.004, 0.003, 9.789], [-0.002, 3.057, 9.836], [-0.0, 6.118, 9.842], [0.0, 9.168, 9.768], [-6.103, 3.047, 11.956], [-6.077, 6.07, 11.993], [-6.09, 9.148, 12.104], [-3.029, 3.022, 12.604], [-3.083, 6.153, 12.045], [-3.075, 9.204, 11.965], [0.013, 0.001, 12.467], [0.019, 3.062, 12.286], [0.002, 6.116, 12.239], [-0.054, 9.205, 12.647], [-4.608, 4.608, 11.909], [-4.591, 7.64, 11.883], [-4.555, 10.681, 11.892], [-1.532, 4.598, 11.961], [-1.619, 7.604, 11.949], [-1.64, 10.687, 11.899], [-7.555, 4.609, 11.92], [-7.577, 7.658, 11.933], [1.559, 7.608, 11.959], [-1.49, 1.518, 11.966], [-0.329, 15.947, 14.141], [-3.189, 9.433, 14.044], [-5.668, 8.329, 14.19], [-3.017, 12.156, 14.025], [-5.478, 10.927, 14.234], [-7.967, 9.57, 14.195], [-2.825, 14.859, 14.092], [-5.337, 13.5, 14.252], [-7.67, 12.274, 14.106], [-10.046, 11.174, 14.303], [-5.15, 16.101, 14.268], [-7.486, 15.09, 14.077], [-0.635, 10.733, 14.136], [-7.218, 17.725, 14.27], [-0.534, 13.368, 14.248], [-2.517, 8.122, 16.292], [-2.286, 10.764, 16.232], [-4.73, 9.53, 16.275], [-2.118, 13.41, 16.278], [-4.53, 12.173, 16.269], [-6.996, 10.948, 16.347], [-1.896, 16.055, 16.274], [-4.337, 14.818, 16.305], [-6.813, 13.614, 16.352], [-9.201, 12.419, 16.36], [-4.138, 17.46, 16.334], [-6.596, 16.262, 16.36], [-9.028, 15.049, 16.34], [-9.411, 9.761, 16.365], [0.336, 14.645, 16.319], [-0.338, 16.002, 18.432], [-3.19, 9.484, 18.432], [-5.634, 8.262, 18.432], [-2.986, 12.132, 18.432], [-5.43, 10.91, 18.432], [-7.874, 9.688, 18.432], [-2.782, 14.78, 18.432], [-5.226, 13.558, 18.432], [-7.671, 12.336, 18.432], [-10.115, 11.114, 18.432], [-5.023, 16.206, 18.432], [-7.467, 14.984, 18.432], [-0.745, 10.706, 18.432], [-7.263, 17.632, 18.432], [-0.542, 13.354, 18.432], [-2.511, 8.126, 20.56], [-2.307, 10.774, 20.56], [-4.751, 9.552, 20.56], [-2.103, 13.422, 20.56], [-4.548, 12.2, 20.56], [-6.992, 10.978, 20.56], [-1.9, 16.07, 20.56], [-4.344, 14.848, 20.56], [-6.788, 13.626, 20.56], [-9.232, 12.404, 20.56], [-4.14, 17.496, 20.56], [-6.584, 16.274, 20.56], [-9.029, 15.052, 20.56], [-9.436, 9.756, 20.56], [0.341, 14.644, 20.56]]}, "notes_on_the_results": {"warnings": ["The ceramic's top, from which the height is taken, is at its highest C, and 0.62 Å above the bare face's. Of the atoms in its outer 1 Å, 5 of 10 C have risen by 0.21 to 0.62 Å. The rest have kept their heights within 0.1 Å."]}, "run_times": ["search of a film's placings with PET-MAD (140 atoms): 125 s on 16 vCPUs (AMD EPYC).", "r²SCAN+rVV10 relaxation of a slab, 5 runs (60 to 140 atoms): 41 to 1,072 s each on 16 vCPUs (AMD EPYC, Intel Xeon)."]}